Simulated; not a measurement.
{"formula": "Ba4Rh", "space_group": "P2/m", "property": "relaxed structure and formation energy", "method": {"name": "r²SCAN+rVV10", "program": "dft", "known_error": "On crystals of molecules or chains in our tests, it missed measured formation enthalpies by 0.07 eV per atom and volumes by 3% on average. Its competing phases and elements may have used any of our builds. Put on one zero, their energies agreed within 0.13 meV per atom in nine of ten, but about one magnetic run in fifty ended in another state."}, "notes": ["A learned potential took the relaxation's first steps, and DFT finished it. No distortion of lower symmetry was looked for, except any that an order of spins or orbitals brings, so the crystal may be unstable against one.", "In our tests the cohesive energies of 22 transition metals missed by 0.4 eV per atom on average, and a compound carries its elements' errors in proportion.", "The states at the Fermi level are averaged over about 0.1 eV.", "A label such as Ba1 counts that element's sites, in the structure's order."], "caution": "Some of these results are doubtful; see the notes after them.", "structure": {"cell": {"a": 7.575, "b": 4.557, "c": 7.612, "beta": 73.15}, "sites": [["Ba", "2m", 0.2441, 0, 0.2424], ["Ba", "2n", 0.2295, 0.5, 0.7715], ["Rh", "1a", 0, 0, 0]], "relaxed_in": "r²SCAN+rVV10", "before_relaxation": {"source": "a calculated one from the Open Quantum Materials Database", "space_group": "P2/m", "cell": {"a": 7.425, "b": 4.586, "c": 7.628, "beta": 90.26}, "sites": [["Ba", "2m", 0.2469, 0, 0.3145], ["Ba", "2n", 0.2247, 0.5, 0.8349], ["Rh", "1a", 0, 0, 0]]}}, "values": {"formation_energy_eV_per_atom": null, "cohesive_energy_eV_per_atom": 3.12, "band_gap_eV": 0.0, "states_at_fermi_level_per_eV_per_atom": 0.77, "unenhanced_sommerfeld_coefficient_mJ_per_K2_per_mol_of_atoms": 1.81, "density_g_per_cm3": 4.31, "volume_Å3_per_atom": 50.29, "magnetic_order": "ferrimagnetic", "kind_of_order_is_decided_in_this_method": false, "net_moment_μB_per_formula_unit": 0.08, "dimensions_of_bonding": 1, "is_polar": false, "nearest_neighbours_Å": {"Ba–Rh": 2.97}, "neighbours": {"Ba1": "1 Rh at 2.97 Å", "Ba2": "2 Rh at 3.08 Å (95° apart)", "Rh": "6 Ba (2 at 2.97 and 4 at 3.08 Å) [octahedron, angles 85 to 95°]"}, "energy_above_hull_meV_per_atom": null}, "notes_on_the_results": {"notes": ["The energy above the hull has no value, since the competing phases weren't searched for spins that no one atom holds, which could lower them too. Nor were the elements, so the formation energy, which such spins could change by much of its size, has no value either.", "The crystal's relaxation moved far from the starting structure.", "The crystal's structure is within 0.1 Å of space group Cmmm.", "The strongest bonds, judged by their lengths, form chains, and the shortest contact between those is Ba–Ba at 4.51 Å.", "The magnetic order is undecided, since the lowest states are too close to rank with confidence. The spin density's absolute value adds up to 1.20 μB per formula unit, and the moments within atomic spheres, without their signs, to 0.01. Before it's relaxed, this state lies 5.2 meV per atom below the one without spin, and 4.4 on a finer k-mesh. DFT often gives a metal weak moments that the real one lacks, so this one's may not be real.", "The Ba–Ba contact of 4.51 Å isn't counted as a bond, but is at most 5% longer than the bonds in Ba metal, so the crystal's bonding may well be three-dimensional after all."]}, "run_times": {"relaxation_and_ground_state": ["The learned potential PET-MAD, first guess at the structure, which DFT may not use (5 atoms): 12 s on 4 vCPUs (Intel Xeon).", "r²SCAN+rVV10 single point, 26 runs: from 7 s (5 atoms, 96 k-points, light settings) to 14 min (5 atoms, 864 k-points, spin-polarised) on 4 vCPUs (Intel Xeon), summing to 42 min.", "r²SCAN+rVV10 single point, 2 runs (5 atoms, 120 k-points, light settings): 3 s and 3 s (spin-polarised) on one H100 GPU.", "r²SCAN+rVV10 relaxation (5 atoms, 144 k-points, spin-polarised, 11 steps): 9 s on one H100 GPU.", "r²SCAN+rVV10 relaxation, 2 runs (5 atoms, spin-polarised): 2.7 min (144 k-points, 11 steps) and 9.7 min (336 k-points, 6 steps) on 4 vCPUs (Intel Xeon).", "r²SCAN+rVV10 relaxation (5 atoms, 336 k-points, 6 steps): 25 s on 16 vCPUs (AMD EPYC).", "r²SCAN+rVV10 single point with band energies (5 atoms, 336 k-points, bands at 265 k-points, spin-polarised): 5.1 min on 4 vCPUs (Intel Xeon).", "Together these used 4.1 vCPU-hours and 15 s of an H100."]}}